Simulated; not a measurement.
{"formula": "Bi2MnInO6", "space_group": "P1", "property": "Bader charges", "method": {"name": "r²SCAN+U (U = 1.7 eV on Mn), with Bader's analysis of the density", "program": "our DFT code", "known_error": "In our tests on over 100 crystals, our DFT code's and VASP's mean charges of an element differed by 0.01 e in the median, and by about 0.3 e at most, in perchlorates, where our DFT code's match a calculation with all the electrons."}, "notes": ["A Bader charge is not an oxidation state: in a salt it's usually smaller, and in an alloy it also counts how the atoms share the space.", "Our own script averages the atoms' charges, and gives any maximum of the density on a bond between two like atoms of a non-metal or metalloid to those atoms.", "The values leave out spin–orbit coupling.", "The remaining notes are on the crystal's structure and ground state.", "In our tests on oxides, the gap in r²SCAN with a U missed measured ones by 0.5 eV on average, and was about as often too wide as too narrow.", "r²SCAN+U can choose the wrong magnetic order, or give one to a crystal that really has none."], "values": {"mean_charges_e": {"Bi": 1.91, "Mn": 1.83, "In": 1.95, "O": -1.27}, "mean_basin_volumes_Å3": {"Bi": 18.9, "Mn": 8.3, "In": 11.7, "O": 13.1}}, "structure": {"cell": {"a": 5.511, "b": 5.68, "c": 5.847, "alpha": 118.57, "beta": 117.42, "gamma": 90.43}, "sites": [["Bi", "1a", 0, 0, 0], ["Bi", "1a", 0.4708, 0.4914, 0.9851], ["Mn", "1a", 0.708, 0.1394, 0.4136], ["In", "1a", 0.2056, 0.6583, 0.4309], ["O", "1a", 0.0424, 0.361, 0.9228], ["O", "1a", 0.3578, 0.8287, 0.894], ["O", "1a", 0.406, 0.3108, 0.4162], ["O", "1a", 0.5376, 0.8396, 0.4228], ["O", "1a", 0.8498, 0.3439, 0.2939], ["O", "1a", 0.9286, 0.8873, 0.3075]], "relaxed_in": "r²SCAN+U (U = 1.7 eV on Mn)", "starting_structure": "a calculated one from the Alexandria database"}, "ground_state": {"method": "r²SCAN+U", "program": "our DFT code", "energy_above_hull_meV_per_atom": 49, "magnetic_order": "ferromagnetic"}, "notes_on_the_results": {"notes": ["The remaining notes are on the crystal's structure and ground state.", "The gap depends on the magnetic order: on the k-points of the final runs in r²SCAN+U, an order with opposed spins at +2.1 meV per Mn has a gap about 0.3 eV wider than the given order's."]}, "run_times": {"this_property": ["Our DFT code, r²SCAN+U single point with Bader charges (10 atoms, 336 k-points, spin-polarised): 48 s on 16 vCPUs (AMD EPYC)."]}}